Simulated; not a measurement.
{"formula": "Rb3V2Cl9", "space_group": "P6_3/mmc", "property": "orbital make-up of the electronic states", "method": {"name": "r²SCAN+U+rVV10 (U = 1 eV on V), with Löwdin's projections of the states", "program": "our DFT code", "known_error": "In our tests on eleven compounds of Cr to Ni, VASP's U, which acts on other orbitals than our DFT code's, gave the d states 1 to 9 points more of the valence edge, in one made the lowest empty state another band's, and moved the d states' centre up by up to 0.4 eV and the anion's p down by up to 0.6 in the five where those were compared, while another choice of orbitals often changes a share by 10 to 60% of itself."}, "notes": ["Our DFT code projects the states on free atoms' orbitals, made orthogonal by Löwdin's method, and our own script averages over energy, so counts and shares are approximate.", "A shell's centre is the mean energy of the middle 80% of its filled states, over all its element's atoms, and its marks are the means around their 10% and 90% points. Its count includes its share of the bonds, so a formally empty shell has one too.", "Energies are from the valence-band top, and states are counted down to −17 eV. A shell may have gaps between its marks, so its centre is a mean and needn't be a level. Weight in a distant band can pull a mark far out, and the centre too.", "The U lowers the filled states of the shell that it acts on and raises the empty ones, so these figures depend on its size.", "The shares of the highest filled and the lowest empty state are means over any states that are degenerate with them. Those within 0.3 eV can differ, since a flatter band nearby can outweigh that state.", "The rest of the states lies in shells that aren't named, such as most elements' outer s, or in no orbital, as between the atoms. Most metals' empty p shells aren't projected on, so their neighbours' counts and shares take in part of that weight.", "These states are calculated without spin–orbit coupling, which would split Rb 4p.", "The remaining notes are on the crystal's structure and ground state.", "In our tests on five chlorides and bromides, the gap in r²SCAN with a U was up to 1.5 eV too narrow.", "r²SCAN+U+rVV10 can choose the wrong magnetic order, or give one to a crystal that really has none."], "caution": "The crystal's structure or ground state is in some doubt; see the notes after the results.", "structure": {"cell": {"a": 6.968, "c": 17.472}, "sites": [["Rb", "2b", 0, 0, 0.25], ["Rb", "4f", "1/3", "2/3", 0.0755], ["V", "4f", "1/3", "2/3", 0.6564], ["Cl", "6h", 0.51, 0.02, 0.25], ["Cl", "12k", 0.1705, 0.341, 0.5883]], "relaxed_in": "r²SCAN+U+rVV10 (U = 1 eV on V)", "starting_structure": "a guess, made by putting other elements into another crystal's structure, and relaxing or resizing it with learned potentials"}, "values": {"filled_shells": {"Rb 4p": {"electrons_per_atom": 6.0, "centre_eV": -9.66, "lower_mark_eV": -9.7, "upper_mark_eV": -9.6}, "V 3d": {"electrons_per_atom": 3.4, "centre_eV": -2.12, "lower_mark_eV": -5.3, "upper_mark_eV": -0.2}, "Cl 3p": {"electrons_per_atom": 5.5, "centre_eV": -2.65, "lower_mark_eV": -4.1, "upper_mark_eV": -1.4}}, "shares_within_0.3_eV_of_the_valence_band_top_percent": {"V 3d": 65, "Cl 3p": 33, "the rest": 2}, "shares_within_0.3_eV_of_the_conduction_band_bottom_percent": {"V 3d": 79, "Cl 3p": 19, "the rest": 2}, "shares_of_the_highest_filled_state_percent": {"V 3d": 62, "Cl 3p": 37, "the rest": 1}, "shares_of_the_lowest_empty_state_percent": {"V 3d": 83, "Cl 3p": 14, "the rest": 3}, "other_spins_edge_below_the_valence_band_top_eV": 1.07, "other_spins_edge_above_the_conduction_band_bottom_eV": 1.08, "top_and_bottom_have_opposite_spins": false}, "ground_state": {"method": "r²SCAN+U+rVV10", "program": "our DFT code", "energy_above_hull_meV_per_atom": 0, "magnetic_order": "ferromagnetic", "kind_of_order_is_decided_in_this_method": false}, "notes_on_the_results": {"notes": ["The highest energy at which Rb 4p holds most of the states is −9.57 eV, and the next band begins 4.35 eV above that.", "The remaining notes are on the crystal's structure and ground state.", "The magnetic order is undecided, since the lowest states are too close to rank with confidence.", "The gap depends on the order: in r²SCAN+U+rVV10 and on the same k-points, another state, with opposed spins and no net moment, has a gap that is 0.20 eV wider.", "The electrons with a U may settle in several states, and this is the lowest that a search found in this cell."]}, "run_times": {"this_property": ["Our DFT code, r²SCAN+U+rVV10 single point with density of states (28 atoms, 48 k-points, 324-point k-mesh for the density of states, spin-polarised): 68 s on 16 vCPUs (AMD EPYC)."]}}